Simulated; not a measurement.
{"formula": "C14H19NO", "space_group": "C2", "property": "relaxed structure and formation energy", "method": {"name": "r²SCAN+rVV10", "program": "dft", "known_error": "On molecular and organic crystals with hydrogen in our tests, none with a Hubbard U, it put 14 formation energies 0.1 eV per atom below their measured enthalpies, and made volumes 5% too small, on average. Its competing phases and elements may have used any of our builds. Put on one zero, their energies agreed within 0.13 meV per atom in nine of ten, but about one magnetic run in fifty ended in another state."}, "notes": ["The hull is built from a list of measured and predicted phases of these elements, in the same method. Most of those were relaxed by a learned potential and then loosely by DFT, which in a few left the potential's cell as it was.", "The formation energy leaves out zero-point energy, which matters with so much hydrogen, and in our tests those of compounds rich in N–H bonds lay 0.06 to 0.19 eV per atom below their measured enthalpies.", "The cohesive energy is relative to free atoms, and not to free molecules.", "An organic compound can lie far above the hull and still keep, since its bonds change only over high barriers.", "The groups are judged by their atoms' distances, and leave out bonds to metals.", "A label such as C1 counts that element's sites, in the structure's order.", "The formation energy is relative to graphite, H₂ molecules, O₂ molecules and N₂ molecules.", "Our list of phases has no other structure of this formula, so none was compared.", "In a crystal of molecules, the gap in r²SCAN+rVV10 was typically 35 to 45% narrower than by G₀W₀ in our tests."], "structure": {"cell": {"a": 6.824, "b": 9.505, "c": 18.213, "beta": 91.03}, "sites": [["C", "4c", 0.0357, 0, 0.2067], ["C", "4c", 0.0266, 0.4316, 0.1352], ["C", "4c", 0.0395, 0.1696, 0.3063], ["C", "4c", 0.1324, 0.0666, 0.2647], ["C", "4c", 0.138, 0.2418, 0.3687], ["C", "4c", 0.1547, 0.2023, 0.7125], ["C", "4c", 0.1443, 0.7607, 0.6291], ["C", "4c", 0.1579, 0.0329, 0.8128], ["C", "4c", 0.1569, 0.8358, 0.9062], ["C", "4c", 0.2332, 0.6536, 0.5793], ["C", "4c", 0.2507, 0.1354, 0.7707], ["C", "4c", 0.2404, 0.4691, 0.1197], ["C", "4c", 0.252, 0.0785, 0.9422], ["C", "4c", 0.244, 0.6857, 0.4997], ["H", "4c", 0.0173, 0.3563, 0.1803], ["H", "4c", 0.0604, 0.5239, 0.8512], ["H", "4c", 0.0409, 0.3833, 0.9136], ["H", "4c", 0.0087, 0.8577, 0.9247], ["H", "4c", 0.0505, 0.3205, 0.3962], ["H", "4c", 0.0638, 0.721, 0.6754], ["H", "4c", 0.115, 0.921, 0.1764], ["H", "4c", 0.0825, 0.8533, 0.6031], ["H", "4c", 0.1003, 0.1087, 0.9523], ["H", "4c", 0.0996, 0.6658, 0.2159], ["H", "4c", 0.1496, 0.7565, 0.8627], ["H", "4c", 0.1844, 0.5363, 0.0068], ["H", "4c", 0.1669, 0.6731, 0.0723], ["H", "4c", 0.2304, 0.2819, 0.681], ["H", "4c", 0.2188, 0.5433, 0.5933], ["H", "4c", 0.2385, 0.7906, 0.9526], ["H", "4c", 0.2447, 0.0881, 0.5988], ["H", "4c", 0.2429, 0.4729, 0.4769], ["H", "4c", 0.2172, 0.5367, 0.7225], ["O", "4c", 0.2473, 0.3079, 0.5242], ["N", "4c", 0.2443, 0.5729, 0.4558]], "relaxed_in": "r²SCAN+rVV10", "before_relaxation": {"source": "a measured one from the Crystallography Open Database", "space_group": "C2", "cell": {"a": 7.059, "b": 9.672, "c": 18.562, "beta": 91.18}, "sites": [["C", "4c", 0.0298, 0, 0.2084], ["C", "4c", 0.0317, 0.4481, 0.1384], ["C", "4c", 0.0404, 0.1627, 0.3073], ["C", "4c", 0.1255, 0.0619, 0.2654], ["C", "4c", 0.1395, 0.2309, 0.369], ["C", "4c", 0.1449, 0.1976, 0.7108], ["C", "4c", 0.1492, 0.7475, 0.6286], ["C", "4c", 0.1561, 0.0346, 0.8101], ["C", "4c", 0.1722, 0.8358, 0.8984], ["C", "4c", 0.2379, 0.6434, 0.5799], ["C", "4c", 0.2405, 0.1351, 0.7679], ["C", "4c", 0.2412, 0.472, 0.1241], ["C", "4c", 0.2457, 0.0777, 0.9378], ["C", "4c", 0.2464, 0.6758, 0.5017], ["H", "4c", 0.0192, 0.3857, 0.179], ["H", "4c", 0.0283, 0.5356, 0.8507], ["H", "4c", 0.029, 0.4077, 0.9039], ["H", "4c", 0.0411, 0.8504, 0.9111], ["H", "4c", 0.0679, 0.3062, 0.3923], ["H", "4c", 0.0784, 0.7125, 0.6697], ["H", "4c", 0.0921, 0.9325, 0.1812], ["H", "4c", 0.0973, 0.8318, 0.6066], ["H", "4c", 0.1136, 0.0951, 0.948], ["H", "4c", 0.1338, 0.6613, 0.2215], ["H", "4c", 0.1779, 0.7706, 0.8588], ["H", "4c", 0.1909, 0.5411, 0.0194], ["H", "4c", 0.1939, 0.6634, 0.0762], ["H", "4c", 0.2071, 0.2653, 0.6837], ["H", "4c", 0.222, 0.5449, 0.5929], ["H", "4c", 0.242, 0.7993, 0.9397], ["H", "4c", 0.243, 0.0795, 0.5859], ["H", "4c", 0.248, 0.4825, 0.4758], ["H", "4c", 0.2491, 0.5353, 0.7238], ["O", "4c", 0.2465, 0.2955, 0.5214], ["N", "4c", 0.2461, 0.5666, 0.4586]]}}, "values": {"formation_energy_eV_per_atom": -0.15, "energy_above_hull_meV_per_atom": 113, "cohesive_energy_eV_per_atom": 4.72, "band_gap_eV": 4.19, "gap_is_direct": false, "least_direct_gap_eV": 4.21, "density_g_per_cm3": 1.22, "volume_Å3_per_atom": 8.44, "magnetic_order": "none", "covalent_groups_of_non_metals_per_formula_unit": {"C14H19NO": 1}, "dimensions_of_bonding": 0, "is_polar": true, "nearest_neighbours_Å": {"H–N": 1.01, "C–H": 1.08, "C–O": 1.24, "C–C": 1.39}, "neighbours": {"C1, C4, C6 and C11": "1 H at 1.08 to 1.09 Å and 2 C at 1.39 to 1.40 Å (C–C–C 121 to 122°)", "C2, C9 and C13": "3 H at 1.09 Å and 1 C at 1.53 to 1.54 Å", "C3 and C8": "3 C at 1.40 to 1.53 Å", "C5 and C10": "1 H at 1.08 to 1.09 Å and 3 C at 1.48 to 1.53 Å", "C7": "2 H at 1.08 Å (115° apart) and 2 C at 1.50 Å (C–C–C 61°)", "C12": "4 C (3 at 1.53 and 1 at 1.54 Å)", "C14": "1 O at 1.24 Å, 1 N at 1.34 Å and 1 C at 1.48 Å", "H1, H2, H3, H4, H5, H6, H7, H8, H9, H10, H11, H12, H13, H14, H15, H16 and H19": "1 C at 1.08 to 1.09 Å", "H17": "1 N at 1.01 Å", "H18": "1 N at 1.02 Å, facing 1 O at 1.79 Å (N–H···O 173°)", "O": "1 C at 1.24 Å", "N": "2 H at 1.01 and 1.02 Å (120° apart) and 1 C at 1.34 Å"}, "lowest_mixture_of_other_formulas": [{"formula": "CH4", "space_group": "I-43m", "share_of_atoms": 0.5, "formation_energy_eV_per_atom": -0.258, "structure_is_from": "the Materials Project"}, {"formula": "C", "share_of_atoms": 0.3}, {"formula": "NH3·H2O", "space_group": "Pbca", "share_of_atoms": 0.2, "formation_energy_eV_per_atom": -0.675}], "energy_above_that_mixture_meV_per_atom": 113}, "measured": ["Measured at 228 K: a = 7.059 Å, b = 9.672 Å, c = 18.562 Å and β = 91.18° (Cui et al., Chemical science, 2015; COD 1518275). The relaxed volume is 6.8% smaller. In the measured cell, the relaxed fractional coordinates put every atom but H within 0.21 Å of its measured place, and every H within 0.35 Å. A measured place of H is often rough, above all where it was found with X-rays, which hardly see H and put it too near the atom that it is bonded to."], "notes_on_the_results": {"notes": ["DFT reaches this structure both by itself and after a learned potential has taken the relaxation's first steps. No distortion of lower symmetry was looked for, except any that an order of spins or orbitals brings, so the crystal may be unstable against one.", "Its volume ends 7% smaller than in the measured structure from which it began. The calculation leaves out thermal and zero-point expansion.", "The strongest bonds, judged by their lengths, form separate C₁₄H₁₉ON groups, and the shortest contact between those is H–O at 1.79 Å. Between atoms other than H it is O–N at 2.81 Å.", "No moments survive from a start with parallel spins.", "The band gap is indirect, from a point near k = (0.4, 0, 0.35) to Γ. The least direct gap lies at Γ. Here k is in the reciprocal axes of the conventional cell."]}, "run_times": {"relaxation_and_ground_state": ["The learned potential PET-MAD, first guess at the structure, which DFT may not use (70 atoms): 55 s on 4 vCPUs (AMD EPYC).", "r²SCAN+rVV10 single point, 2 runs (70 atoms, 16 k-points, spin-polarised): 19 to 22 s each on 16 vCPUs (Intel Xeon).", "r²SCAN+rVV10 relaxation, 3 runs (70 atoms): from 23 s (12 k-points, 10 steps) to 36 s (16 k-points, 12 steps) on 16 vCPUs (Intel Xeon), summing to 85 s.", "r²SCAN+rVV10 single point with band energies, 3 runs (70 atoms, 16 k-points): from 10 s (bands at 10 k-points) to 32 s (bands at 41 k-points) on 16 vCPUs (Intel Xeon), summing to 67 s.", "Together these used 55 vCPU-minutes."]}}